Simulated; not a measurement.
{"formula": "MgS", "space_group": "Fm-3m", "property": "point defect", "of": {"defect": "Cu on Mg's site"}, "method": {"name": "r²SCAN supercell at one k-point, searched from several starting structures in PBEsol, corrected for its size, and set against HSE06's band edges", "program": "VASP 6.6.1, with our DFT code for the band edges and the permittivity, our DFT code for the search for higher spins, and pydefect 0.10.1 for the correction", "known_error": "Twenty-four acceptors' levels were 0.26 eV from measured ones on average, and mostly too deep; formation energies were 0.5 eV off for Schottky and Frenkel pairs, nearly all in halides, and a like calculation of neutral oxygen vacancies was 0.8 eV off."}, "notes": ["Aligned by the mean electrostatic potential, HSE06's valence-band top lies 0.43 eV below r²SCAN's, and its conduction-band bottom 0.06 eV below r²SCAN's, whose gap is 3.43 eV with the supercell's settings. Unless it is said below, a deep level stays put while those edges move, so its depth changes by that edge's shift.", "Where Cu has a partly filled d or f shell, its levels are less sure, since r²SCAN misplaces such a shell.", "The remaining notes are on the crystal's structure and ground state.", "The gap in r²SCAN is typically 20 to 30% too narrow, by our tests."], "caution": "The crystal's structure or ground state is in some doubt; see the notes after the results.", "values": {"host_band_gap_eV": 3.81, "stable_charges": [1, 0, -1], "transition_levels": [{"charges": "+1/0", "above_valence_band_eV": 0.66, "below_conduction_band_eV": 3.15}, {"charges": "0/-1", "above_valence_band_eV": 1.61, "below_conduction_band_eV": 2.19}], "formation_energy_with_fermi_level_at_valence_band_top_eV": {"+1": 0.35, "0": 1.0, "-1": 2.62}, "formation_energy_with_fermi_level_in_mid_gap_eV": 0.71, "growth_for_these_energies": {"favours_the_defect": "most", "chemical_potentials_from_elements_at_0_K_eV": {"Cu": -0.2, "Mg": -2.98}, "in_equilibrium_with": ["solid CuS from the Materials Project"]}, "unpaired_electrons": {"+1": null, "0": 1, "-1": 0}, "capture_of_a_carrier": {"charge_before": 0, "captures": "electron", "zero_phonon_line_eV": 2.19, "relaxation_energy_eV": 0.61, "mean_phonon_energy_meV": 33, "huang_rhys_factor": null, "classical_barrier_to_nonradiative_capture_eV": null, "emission_peak_if_radiative_eV": 1.58, "emission_width_at_300_K_eV": 0.45}}, "structure": {"cell": {"a": 5.204}, "sites": [["Mg", "4a", 0, 0, 0], ["S", "4b", 0.5, 0.5, 0.5]], "relaxed_in": "r²SCAN", "starting_structure": "a measured one from the Crystallography Open Database"}, "ground_state": {"method": "r²SCAN", "program": "our DFT code", "energy_above_hull_meV_per_atom": 0, "magnetic_order": "none"}, "notes_on_the_results": {"notes": ["Charges from +1 to −3 were calculated, in a supercell of 54 atoms whose images lie 11.0 Å apart. There, at one mean-value k-point, away from Γ, VASP relaxed 14 defect structures with PBEsol, and then, with r²SCAN, the best at each charge that the defect held. A relaxation stops, often at its first step in the second functional, once it is predicted to gain under 4 meV more in the first or 8 meV in the second, and that gain is counted. One that runs out of steps may have up to 50 meV left. The size correction (after Kumagai and Oba) uses a static permittivity of 14.5.", "At a charge of −1, it has 6 S at 2.59 to 2.68 Å, where Mg had 6 S at 2.60 Å. At a charge of 0, with one unpaired electron and 53% of the atoms' spin on one Cu, it has 6 S at 2.46 to 2.75 Å, where Mg had 6 S at 2.60 Å. At a charge of +1, with two unpaired electrons and 38% of the atoms' spin on one Cu, it has 6 S at 2.49 Å, where Mg had 6 S at 2.60 Å.", "Where a closed shell's last filled and first empty orbitals lay close in energy and were at least partly localised, our DFT code relaxed it in r²SCAN both without spin and as a triplet. For the charge of +1, where they lay 0.57 eV apart, the triplet was then relaxed in VASP too, and there it lies 0.05 eV lower than the closed shell, and so takes its place. So the spin at +1 is unsure in r²SCAN. No state with opposed spins and no net moment was sought.", "At a charge of 0 the defect can capture an electron from the conduction-band bottom, which frees 2.19 eV. The atoms then move, by 2.4 amu^½ Å in mass-weighted distance, and give 0.61 eV to phonons, so the emission peaks at 1.58 eV. Of that relaxation, 0.27 eV is the correction for the cell's size, mostly for the ions' polarisation beyond it. The motion and its forces are only those within the cell. By the forces that set off that motion, the phonons' mean energy is 33 meV. That makes the band 0.33 eV wide at half its height in the cold, and 0.45 eV at 300 K. The classical barrier to capture and the Huang–Rhys factor are too sensitive to the small forces that were left on the initial structure to be given. Any error in HSE06's gap passes into these energies. Stiff modes rule the phonons' mean energy, so a Huang–Rhys factor made from it would be a lower bound. In our tests in GaN, this method's emission peaks were 0.15 to 0.9 eV too low.", "With the Fermi level less than 1.19 eV below the conduction-band bottom its energy is below zero, so it would form until it had pushed the Fermi level back.", "Each charge's spin was chosen in PBEsol, unless a triplet was run as above, and at a k-point that splits degenerate levels, so a higher one may be the true one. Only the nearest neighbours are listed, so longer bonds may be left out. HSE06 often makes so wide a gap too narrow, by a few tenths of an eV or, in the widest, by over 2 eV, so levels may lie further from one edge or both than is given, and one just inside the true gap may be missed. The edges' error also passes into the formation energies of charged states, and of those with a shallow or localised carrier.", "The remaining notes are on the crystal's structure and ground state.", "Learned potentials relaxed some other structures of this formula and put them higher, and DFT didn't calculate them, so one may still be lower."]}, "run_times": {"this_property": ["Our DFT code, r²SCAN single point (2 atoms, 6×6×6 k-mesh): 3 s on 4 vCPUs (Intel Xeon).", "Our DFT code, HSE06 single point with band energies (2 atoms, 5×5×5 k-mesh, bands at 3 k-points): 2 s on 16 vCPUs (AMD EPYC 9R45).", "Our DFT code, r²SCAN single point with band energies (2 atoms, 8×8×8 k-mesh, bands at 4 k-points): 6 s on 4 vCPUs (Intel Xeon).", "Our DFT code, r²SCAN DFPT Γ-point phonons, permittivity and Born charges with their ground state (2 atoms, 6×6×6 k-mesh, 6×6×6 k-mesh for the density and further k-points of its own for the field's response): 13 s on 4 vCPUs (Intel Xeon).", "pydefect, finite-size charge corrections, 17 runs: 1 to 3 s each on 4 vCPUs (AMD EPYC), summing to 34 s.", "Our DFT code, r²SCAN relaxation of a supercell's atoms, to compare its spins, 2 runs (54 atoms, 1 k-point): 34 s (2 steps) and 2.4 min (spin-polarised, 5 steps) on 4 vCPUs (Intel Xeon).", "Its runs, timed or not, include those on the perfect crystal, and any on an element, but not those behind its hull of competing phases."]}}